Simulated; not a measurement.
{"material": "amorphous Ir₃₉Ti₃₃Zr₂₈", "nominal_atomic_percent": {"Ir": 39.0, "Ti": 33.0, "Zr": 28.0}, "how_its_cells_were_made": "The learned potential PET-MAD-S 1.6 cooled 6 melts of about 100 atoms (starting temperature 2300 to 2700 K) at 18 to 21 K/ps, with its pressure corrected to DFT's, to 45% of their starting temperature, and then to 300 K in a few ps. VASP, in r²SCAN at one k-point, without spin, then relaxed each glass's atoms and volume at 0 K. So fast a quench leaves more disorder than a real glass has, and the composition may really crystallise or unmix.", "cells": 6, "density": {"method": "The volume that VASP's r²SCAN gave after the learned potential's quench.", "known_error": "Against 31 measured amorphous metals it was 3% high on average, and its root-mean-square error in a change was 9%.", "g_per_cm3": 10.9}, "resistivity": {"method": "Calculated by the Kubo–Greenwood formula, in r²SCAN without spin, by our plane-wave PAW DFT code, at 500 eV on a shifted 3×3×3 mesh. The formula's delta function is broadened to a half-width of 0.1 eV at 1/e of its height. The cells' conductivities are averaged over the axes and then over the cells. The structure is VASP's relaxed one, with no thermal motion, so the temperature enters only by the Fermi function. Spin–orbit coupling, localisation beyond the cell, and a real sample's impurities, voids and surfaces are left out.", "known_error": "It narrowly missed our bar on 93 measured amorphous metals with under 40% of Mn, Fe and Co. It was about 10% low on average, and the root-mean-square error of the logarithm was 26% (32% among films), against 53% for one constant. By a split made afterwards, the 71 that are based on transition metals give 21% against 28%, with 83% of clearly different pairs in the right order, where our bar is 85%. All ten that measure over 300 µΩ cm came out at 0.4 to 0.7 of that. Only one of the 93 held nitrogen, and none was a boride or phosphide of an early transition metal.", "numerical_tests": "In tests on other cells, a 4×4×4 mesh moved seven resistivities by −2 to +7%. In PBEsol, 200 atoms moved three glasses' by about 1%, and raised a better conductor's by 19%. Our own sum on VASP's matrix elements agreed within 3% in three cells, in r²SCAN and PBEsol.", "cautions": ["Some of these results are doubtful; see the notes after them."], "at_300_k_microohm_cm": 192.0, "its_standard_error_over_the_cells": 4.0, "by_cell_microohm_cm": {"1": 189.0, "2": 192.0, "3": 200.0, "4": 190.0, "5": 176.0, "6": 205.0}, "at_other_broadenings_microohm_cm": {"0.05 eV": 196.0, "0.2 eV": 186.0, "0.4 eV": 180.0}, "notes_on_the_results": {"cautions": ["In cells 3 and 6, the program found no broadening at which the conductivity is level at 300 K.", "Among the checked alloys that were calculated at 100 to 200 µΩ cm, one constant did as well as this method (22%), so a small difference from another such alloy may not be real."]}}, "thermal_conductivity": {"method": "The electrons' part is from the same Kubo–Greenwood sums, in r²SCAN without spin, by our plane-wave PAW DFT code. The vibrations' part is by the harmonic theory of Allen and Feldman, in r²SCAN without spin, by our plane-wave PAW DFT code. That relaxed the atoms of cells 1 and 2 again, and found the force constants by perturbation theory, at 500 eV and Γ with the levels smeared by 0.2 eV. They were interpolated to 4×4×4 wavevectors, and the theory's delta function was given a standard deviation of 0.46 to 0.49 meV. The structure is frozen at every temperature. Anharmonicity and the long free paths of sound waves are left out.", "known_error": "It failed our check on 17 totals from laboratories, with a root-mean-square error of the logarithm of 44%, against 42% for a guess from one resistivity for all. Without one paper's three Fe–Sn films, whose values are indirect, those are 27 and 39%. By a split made afterwards, the seven non-magnetic ones, all bulk glasses of Zr or Pd, give 9 and 15%, but are too few to judge by. The electrons' part has the resistivity's error. In five non-magnetic glasses the vibrations' part was 0.4 to 0.8 of what the measured total leaves after the Wiedemann–Franz law. Only room temperature was compared.", "cautions": ["Some of these results are doubtful; see the notes after them."], "total_at_300_k_w_per_m_k": 4.29, "electrons_part_at_300_k_w_per_m_k": 3.82, "their_lorenz_number_v2_per_k2": 2.44e-08, "vibrations_part_at_300_k_w_per_m_k": 0.47, "total_by_temperature_w_per_m_k": {"100 K": 1.65, "150 K": 2.34, "200 K": 2.99, "250 K": 3.64, "300 K": 4.29, "400 K": 5.61, "500 K": 6.93, "600 K": 8.27}, "notes_on_the_results": {"cautions": ["In cell 2, some interpolated modes away from Γ are imaginary, and are left out."]}}, "thermopower": {"method": "The same Kubo–Greenwood sums, in r²SCAN without spin, by our plane-wave PAW DFT code.", "known_error": "It isn't converged in the mesh or the broadening, and halving or doubling that flipped its sign in about a third of 270 alloys. In three papers' nine glasses, eight of them based on Ca or Ga, its sign was right, and its root-mean-square error was 4 µV/K, against 6 for guessing zero. It didn't follow their changes with composition.", "at_300_k_microvolt_per_k": 3.8, "its_standard_error_over_the_cells": 1.0, "at_other_broadenings_microvolt_per_k": {"0.05 eV": 2.9, "0.2 eV": 3.5}}, "density_of_states": {"method": "Our sums over the same levels, in r²SCAN without spin, by our plane-wave PAW DFT code, each broadened by exp(−x²/s²) with s = 0.15 eV, and counting both spins.", "known_error": "It wasn't checked against measurements. A measured Sommerfeld coefficient is larger than the bare one, by the electrons' coupling to vibrations and spins.", "at_the_fermi_level_per_ev_and_atom": 0.83, "bare_sommerfeld_coefficient_mj_per_k2_and_mole_of_atoms": 2.0, "by_depth_below_the_fermi_level_per_ev_and_atom": {"0.5 eV": 0.89, "1 eV": 0.72, "1.5 eV": 0.65, "2 eV": 0.87, "2.5 eV": 1.14, "3 eV": 1.31, "3.5 eV": 1.48, "4 eV": 1.42, "4.5 eV": 1.28, "5 eV": 0.81, "5.5 eV": 0.35, "6 eV": 0.22, "6.5 eV": 0.14, "7 eV": 0.11, "7.5 eV": 0.06, "8 eV": 0.03}}, "thermodynamics": {"method": "Our harmonic sums over the modes of cells 1 and 2, in r²SCAN without spin, by our plane-wave PAW DFT code, at constant volume and with no part for electrons or spins.", "known_error": "They weren't checked against measurements. They leave out anharmonicity, expansion, the glass transition and the configurational entropy.", "heat_capacity_j_per_g_k": {"100 K": 0.145, "150 K": 0.176, "200 K": 0.191, "250 K": 0.199, "300 K": 0.203, "400 K": 0.208, "500 K": 0.21, "600 K": 0.211}, "vibrational_entropy_at_300_k_j_per_k_and_mole_of_atoms": 37.0, "zero_point_energy_mev_per_atom": 28.2}, "run_times": ["r²SCAN ground state and Kubo–Greenwood sums in our DFT code, 6 runs (97 to 103 atoms): 344 to 438 s each on 16 vCPUs (AMD EPYC).", "r²SCAN relaxation, perturbation theory and Allen–Feldman sums in our DFT code, 2 runs (97 to 103 atoms): 839 to 3,877 s each on 16 vCPUs (AMD EPYC)."]}